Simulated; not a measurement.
{"formula": "Sr2CaCu3O6", "space_group": "P4/mmm", "property": "magnetic ground state among collinear orders", "method": {"name": "r²SCAN", "program": "dft", "known_error": "On oxides and halides that come out as metals without a U in our tests, it told rightly whether a magnet has a net moment or is an antiferromagnet in 25 of 44, and gave moments to 32 of 38 that have no magnetic order. Its competing phases and elements may have used any of our builds. Put on one zero, their energies agreed within 0.13 meV per atom in nine of ten, but about one magnetic run in fifty ended in another state."}, "notes": ["The moments are spins alone, and a site's is that within a sphere whose radius is about 0.4 of its atom's shortest bond.", "A label such as Cu1 counts that element's sites, in the structure's order.", "Without a U, r²SCAN can turn an insulating oxide or halide with moments into a metal.", "r²SCAN can give a metal moments that are too large, or that the real one lacks, and can choose the wrong order."], "caution": "Some of these results are doubtful; see the notes after them.", "structure": {"cell": {"a": 3.746, "c": 11.631}, "sites": [["Sr", "2g", 0, 0, 0.2972], ["Ca", "1a", 0, 0, 0], ["Cu", "1d", 0.5, 0.5, 0.5], ["Cu", "2h", 0.5, 0.5, 0.1431], ["O", "2h", 0.5, 0.5, 0.3473], ["O", "4i", 0, 0.5, 0.1346]], "relaxed_in": "r²SCAN", "starting_structure": "a calculated one from the Alexandria database"}, "values": {"magnetic_order": "ferromagnetic", "kind_of_order_is_decided_in_this_method": false, "net_moment_μB_per_formula_unit": 0.22, "magnetisation_T": 0.016, "site_moments_μB": {"Cu1": 0.13, "O1": 0.06}, "spin_polarisation_at_fermi_level_percent": -63, "list_of_orders": [{"order": "parallel spins", "energy_meV_per_magnetic_atom": 0}, {"order": "no moments", "energy_meV_per_magnetic_atom": 12.6}]}, "ground_state": {"method": "r²SCAN", "program": "dft", "energy_above_hull_meV_per_atom": 62}, "notes_on_the_results": {"notes": ["By their coarse meshes of k-points, the list's energies can be several meV off.", "The polarisation is averaged over about 0.1 eV, and is negative since it favours the minority spin.", "The magnetic order is undecided, since a rougher run with opposed spins, which are slight within the atomic spheres, ended near or below parallel spins and wasn't followed up. The values are for the lowest of the other states.", "No state is clearly lower than this one, of those found from seven collinear starts. The list's distances and energies, per magnetic atom, are from rougher runs with fewer k-points, on the structure relaxed from parallel spins. With the full k-points, and relaxed only where that promised a gain, the best other state lies 7.7 meV per magnetic atom higher. One rougher run, whose opposed spins are slight within the atomic spheres, ended 3.7 meV per magnetic atom above parallel spins, and isn't counted among the other states. So parallel spins may lead by less or not at all. The atoms that count as magnetic here are 1/3 of the Cu."]}}